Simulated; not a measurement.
{"formula": "CaCdSnF6", "space_group": "P312", "property": "spin–orbit splittings at the band edges", "method": {"name": "r²SCAN with spin–orbit coupling", "program": "dft", "known_error": "In our tests on 11 semiconductors with no atom heavier than tellurium, r²SCAN's split-off energies were typically 5% under the measured ones (in Carrier and Wei, arXiv:cond-mat/0403409), while its gaps are usually too narrow, and its spin splittings have had only one test against measurement (Sakano et al., arXiv:1205.3005)."}, "notes": ["The bands, and so the gap, were made self-consistent with spin–orbit coupling, with no atom moved.", "Coordinates of k are in the reciprocal axes of the conventional cell.", "The remaining notes are on the crystal's structure and ground state.", "The gap of a halide in r²SCAN is typically 25 to 35% too narrow, by our tests."], "values": {"r²SCAN_gap_without_the_coupling_eV": 3.51, "r²SCAN_gap_with_the_coupling_eV": 3.49, "valence_top_at": "near k = (0.67, −0.33, 0.23)", "conduction_bottom_at": "A", "valence_spin_splitting_meV": 2, "conduction_spin_splitting_meV": 0, "conduction_spin_splitting_coefficient_α_eV_Å": 0.07}, "structure": {"cell": {"a": 5.939, "c": 4.804}, "sites": [["Ca", "1a", 0, 0, 0], ["Cd", "1c", "1/3", "2/3", 0], ["Sn", "1f", "2/3", "1/3", 0.5], ["F", "6l", 0.0115, 0.3353, 0.2343]], "relaxed_in": "r²SCAN", "starting_structure": "a calculated one from the Alexandria database"}, "ground_state": {"method": "r²SCAN", "program": "dft", "energy_above_hull_meV_per_atom": 127, "magnetic_order": "none"}, "notes_on_the_results": {"notes": ["Without the coupling, neither edge is a threefold level that lies clear of the other bands, so no split-off energy is given.", "Spins at the valence edge: the band's two branches lie 1.7 meV apart. The edge is a valley away from the k-points at which time reversal makes them meet, so it has no linear coefficient.", "Spins at the conduction edge: the band's two branches lie within 1 meV of each other. Near A they part by 2αk, with a linear coefficient α of 0.07 eV Å across [0 0 1] and next to nothing along it. The spins point towards the point or away from it, in a radial pattern, one way where k lies along [0 0 1] and the other way where it lies across that. Their component along any one axis makes up at most 49% of their squared length, with each direction of k weighted by its splitting squared. Rashba's pattern makes up 0% of the spins' squared length, with the same weights."]}, "run_times": {"this_property": ["r²SCAN+SOC single point with band energies (9 atoms, 80 k-points, with a search for the band edges over many further k-points): 23 s on 16 vCPUs (Intel Xeon)."]}}